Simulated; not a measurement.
{"formula": "Sc2Ru5ZnB2", "space_group": "P4/mbm", "property": "orbital make-up of the electronic states", "method": {"name": "r²SCAN, with Löwdin's projections of the states", "program": "our DFT code", "known_error": "In our tests on 61 crystals, our DFT code and VASP agreed within 0.05 eV on a centre and 1 point on a share nine times in ten, but another choice of orbitals often changes a share by 10 to 60% of itself, and typically moves a centre by 0.1 eV, or by 0.3 for an early metal's d and 0.7 for a metal's p."}, "notes": ["Our DFT code projects the states on free atoms' orbitals, made orthogonal by Löwdin's method, and our own script averages over energy, so counts and shares are approximate.", "A shell's centre is the mean energy of the middle 80% of its filled states, over all its element's atoms, and its marks are the means around their 10% and 90% points. Its count includes its share of the bonds, so a formally empty shell has one too.", "In our tests against measurement (in arXiv:1505.05245 and arXiv:2007.11150), r²SCAN put the d states of Zn and Cd 1.6 to 3.2 eV too high.", "Energies are from the Fermi level, and states are counted down to −12 eV, or −17 for Sc 3d, Zn 3d and B 2p. A shell may have gaps between its marks, so its centre is a mean and needn't be a level. Weight in a distant band can pull a mark far out, and the centre too.", "Densities of states are of both spins, and are converged to about 5%, except beside narrow peaks and in dips. Those at the Fermi level are averaged over about 0.1 eV, so beside a steep edge they take in its tail.", "The rest of the states lies in shells that aren't named, such as most elements' outer s, or in no orbital, as between the atoms. Most metals' empty p shells aren't projected on, so their neighbours' counts and shares take in part of that weight.", "The d shell of Sc is wide enough to take in part of the neighbours' states, so its weight in the filled states and at the Fermi level can be too high."], "structure": {"cell": {"a": 9.284, "c": 3.024}, "sites": [["Sc", "4g", 0.1738, 0.6738, 0], ["Ru", "2c", 0, 0.5, 0.5], ["Ru", "8j", 0.0718, 0.2147, 0.5], ["Zn", "2a", 0, 0, 0], ["B", "4g", 0.3737, 0.8737, 0]], "relaxed_in": "r²SCAN", "starting_structure": "a calculated one from the Alexandria database"}, "values": {"filled_shells": {"Sc 3d": {"electrons_per_atom": 1.8, "centre_eV": -2.21, "lower_mark_eV": -5.1, "upper_mark_eV": -0.5}, "Ru 4d": {"electrons_per_atom": 7.4, "centre_eV": -2.33, "lower_mark_eV": -5.1, "upper_mark_eV": -0.5}, "Zn 3d": {"electrons_per_atom": 9.9, "centre_eV": -6.97, "lower_mark_eV": -7.2, "upper_mark_eV": -6.4}, "B 2p": {"electrons_per_atom": 2.4, "centre_eV": -3.87, "lower_mark_eV": -5.7, "upper_mark_eV": -1.2}}, "states_at_the_fermi_level_per_eV_per_atom": 0.84, "mean_states_per_eV_per_atom_in_ranges_from_the_fermi_level": {"−1.5 to 0 eV": 1.09, "−0.3 to 0 eV": 0.97, "0 to 0.3 eV": 0.74, "0 to 1.5 eV": 0.4}, "shares_at_the_fermi_level_percent": {"Ru 4d": 77, "Sc 3d": 8, "B 2p": 6, "Zn 3d": 1, "the rest": 9}, "states_at_the_fermi_level_per_eV_per_atom_of_its_element": {"Sc 3d": 0.34, "Ru 4d": 1.29, "Zn 3d": 0.061, "B 2p": 0.24}}, "ground_state": {"method": "r²SCAN", "program": "our DFT code", "energy_above_hull_meV_per_atom": 20, "magnetic_order": "none"}, "notes_on_the_results": {"notes": ["Within 1.5 eV of the Fermi level the density of states, per eV and atom and averaged over about 0.1 eV, is highest (1.23) at the lower end of that range. Within 1.5 eV of the Fermi level it is lowest (0.17) at +1.45 eV."]}, "run_times": {"this_property": ["Our DFT code, r²SCAN single point with density of states (20 atoms, 192 k-points, 1,078-point k-mesh for the density of states): 30 s on 16 vCPUs (AMD EPYC)."]}}